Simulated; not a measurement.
{"formula": "La2FeNi3As4", "space_group": "P-4m2", "property": "electric field gradients and quadrupole couplings", "method": {"name": "r²SCAN", "program": "our DFT code", "known_error": "In our tests on 74 crystals, none a known magnet or with a U, 83 quadrupole couplings lay typically 10% from the measured ones, but small ones can be far off, and in four salts with nearly degenerate d orbitals Fe's Mössbauer splittings were mostly 1.6 to 3 times too large."}, "notes": ["The gradients are for atoms at rest. Vzz is the tensor's principal value of largest size. A coupling is the size of eQVzz/h, for the isotope's tabulated quadrupole moment Q (Stone, IAEA, INDC(NDS)-0833, 2021). A site's number counts its element's sites in the structure's order.", "The gradients are those of the magnetic state, whose order, uneven filling of the orbitals or slight distortion can give a site a gradient or an asymmetry that the structure's symmetry forbids. Where it makes a site's atoms differ, the largest is given. An NQR line leaves out the hyperfine field of that order, which would split it.", "The remaining notes are on the crystal's structure and ground state.", "r²SCAN puts the magnetic metals Cr, Fe and Co too low in energy beside many of their compounds, so one that has been made can seem unstable, most of all where that element is among its competing phases.", "r²SCAN can give a metal moments that are too large, or that the real one lacks, and can choose the wrong order."], "caution": "Some of these results are doubtful; see the notes after them.", "values": {"sites": {"La": {"Vzz_1e21_V_per_m2": -0.64, "asymmetry": 0.54, "isotope": "139La", "quadrupole_coupling_size_MHz": 3.19, "highest_NQR_line_MHz": 0.663}, "Fe": {"Vzz_1e21_V_per_m2": 1.39, "asymmetry": 0.0}, "Ni1": {"Vzz_1e21_V_per_m2": -0.87, "asymmetry": 0.0, "isotope": "61Ni", "quadrupole_coupling_size_MHz": 3.4, "highest_NQR_line_MHz": 1.7}, "Ni2": {"Vzz_1e21_V_per_m2": 0.77, "asymmetry": 0.6, "isotope": "61Ni", "quadrupole_coupling_size_MHz": 3.01, "highest_NQR_line_MHz": 1.59}, "As1": {"Vzz_1e21_V_per_m2": -11.2, "asymmetry": 0.0, "Vzz_axis": "along c", "isotope": "75As", "quadrupole_coupling_size_MHz": 84.3, "highest_NQR_line_MHz": 42.2}, "As2": {"Vzz_1e21_V_per_m2": -12.2, "asymmetry": 0.0, "Vzz_axis": "along c", "isotope": "75As", "quadrupole_coupling_size_MHz": 91.9, "highest_NQR_line_MHz": 45.9}, "As3": {"Vzz_1e21_V_per_m2": 2.68, "asymmetry": 0.72, "Vzz_axis": "along c (towards a neighbouring Ni)", "isotope": "75As", "quadrupole_coupling_size_MHz": 20.2, "highest_NQR_line_MHz": 10.9}}}, "structure": {"cell": {"a": 4.252, "c": 9.567}, "sites": [["La", "2g", 0, 0.5, 0.2543], ["Fe", "1a", 0, 0, 0], ["Ni", "1b", 0.5, 0.5, 0], ["Ni", "2g", 0, 0.5, 0.612], ["As", "1c", 0.5, 0.5, 0.5], ["As", "1d", 0, 0, 0.5], ["As", "2g", 0, 0.5, 0.8692]], "relaxed_in": "r²SCAN", "starting_structure": "a calculated one from the Alexandria database"}, "ground_state": {"method": "r²SCAN", "program": "our DFT code", "energy_above_hull_meV_per_atom": 36, "magnetic_order": "antiferromagnetic"}, "notes_on_the_results": {"notes": ["By Löwdin's projections, As1's p orbital along the axis of Vzz holds 1.33 electrons, and the two across it 1.16 each on average; As2's p orbital along the axis of Vzz holds 1.34 electrons, and the two across it 1.15 each on average; As3's p orbital along the axis of Vzz holds 1.31 electrons, and the two across it 1.32 each on average. These counts move charge from anions to cations, so they compare only between sites with like neighbours, and to about 0.03 electron. In our tests an imbalance of under 0.2 electron followed the gradient poorly.", "The gradient at Ni1 and Ni2 is less sure than the known error says. In our repeats of gradients over 0.3 × 10²¹ V/m² that passed our other checks, our DFT code's and VASP's sizes differed by over a quarter at 17 of 48 sites of Ni and 12 of 44 of Ir, against 4% of all others.", "At La, Fe, Ni1 and Ni2, a coarser mesh of k-points may change the gradient by up to a quarter, or by 0.04 × 10²¹ V/m² where it is small."]}, "run_times": {"this_property": ["Our DFT code, r²SCAN single point with electric field gradients, 2 runs (20 atoms, spin-polarised): 2.2 min (256 k-points) and 3.7 min (576 k-points) on 16 vCPUs (AMD EPYC).", "Our DFT code, r²SCAN single point (20 atoms, 256 k-points, spin-polarised): 2.5 min on 16 vCPUs (AMD EPYC).", "Together these used 2.2 vCPU-hours."]}}